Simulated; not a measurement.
{"formula": "Fe3F8·2H2O", "space_group": "P-1", "property": "lattice thermal conductivity", "of": {"temperature_K": 300}, "method": {"name": "the phonons' Boltzmann equation with three-phonon, four-phonon and isotope scattering but none by spins, and wave-like tunnelling between branches, on forces from r²SCAN+U", "program": "The DFT code, phono3py 4.13 and FourPhonon 1.3, with our own scripts for the force constants", "known_error": "In our tests near 300 K, some in PBEsol, crystals that were too anharmonic for this method or had imaginary modes came out at 0.3 to 4 times the measured value."}, "notes": ["The forces are those of the ferrimagnetic state that was calculated, at 0 K. Heat that the spins carry is left out, and so is their scattering of phonons. That scattering would lower the lattice's part, above all where the spins are disordered. In our test at 300 K, MnF₂, MnO and MnTe, and NiO and Fe₂O₃ with a U, came out at 0.7 to 1.4 times their measured conductivities, but Cr₂O₃ at 3.4 times.", "An element's sites are numbered in the order in which the structure lists them.", "Wavevectors q are in the reciprocal axes of the conventional cell.", "The remaining notes are on the crystal's structure and ground state.", "The crystal's structure is within 0.1 Å of space group C2/m.", "In our tests on five chlorides and bromides, the gap in r²SCAN with a U was up to 1.5 eV too narrow. We have tested no fluoride, whose gap may be several eV too narrow.", "r²SCAN+U can choose the wrong magnetic order, or give one to a crystal that really has none.", "With a U, an order of the d orbitals can distort a crystal far more than it really does."], "caution": "Some of these results are doubtful; see the notes after them.", "values": {"conductivity_W_per_m_K": null}, "structure": {"cell": {"a": 5.297, "b": 5.3, "c": 7.389, "alpha": 71.39, "beta": 71.06, "gamma": 89.12}, "sites": [["Fe", "1a", 0, 0, 0], ["Fe", "1e", 0.5, 0.5, 0], ["Fe", "1f", 0.5, 0, 0.5], ["O", "2i", 0.2507, 0.7531, 0.4428], ["H", "2i", 0.1084, 0.8192, 0.3895], ["H", "2i", 0.3149, 0.6068, 0.3929], ["F", "2i", 0.1636, 0.0643, 0.7126], ["F", "2i", 0.1728, 0.6738, 0.0612], ["F", "2i", 0.3035, 0.1938, 0.0023], ["F", "2i", 0.4347, 0.3437, 0.2873]], "relaxed_in": "r²SCAN+U (U = 2.5 eV on Fe)", "starting_structure": "a measured one from the Crystallography Open Database"}, "ground_state": {"method": "r²SCAN+U", "program": "dft", "energy_above_hull_meV_per_atom": 0, "magnetic_order": "ferrimagnetic", "kind_of_order_is_decided_in_this_method": false}, "notes_on_the_results": {"notes": ["Those differ slightly, which adds to the error of any difference between the runs, and can by itself fail a check.", "The conductivity isn't settled, since the calculation gives its phonons a mean width of 18.6% of their frequencies, counting none as over 100%, which is too wide for the method, whose limit is 8%. That width may be the method's error, since the crystal has stiff bonds, with phonons up to 3672 cm⁻¹, and where such bonds swing, as in a molecular ion, this method can overstate four-phonon scattering. Without four-phonon scattering, whose calculated rates are unsure once they are so high, the mean width would be 4.0%. The fitted force constants give no imaginary phonon.", "The solution itself came to 2.26 W/(m K), as a mean over directions. That and the figures below may be far off, and count as no values. In our tests, crystals that were too anharmonic mostly came out at 0.4 to 0.9 times their measured conductivities, but CuI at 4 times. The force constants were fitted to the forces in 142 randomly displaced supercells, with Born charges found by perturbation theory with PBEsol+U, on the crystal as relaxed in that, with a U of 3.5 eV on Fe.", "By direction, the solution came to 2.50 W/(m K) along a, 2.50 along b and 1.98 along c, and its principal values are 1.73, 2.23 and 2.83. The lowest lies 18° from the normal to a and b.", "The heat capacity is 2.74 MJ/(m³ K). In displacements as large as classical thermal motion's, the cubic forces are 22% of the harmonic ones. The strongest bonds set that figure, which says little of a loosely held atom. Over all the modes, most of which carry little heat, the phonons' widths are on average 18.6% of their frequencies, and would be 4.0% without four-phonon scattering. Four-phonon collisions make 36% of the scattering of those that carry the heat.", "Half of the heat is carried by phonons below 56 cm⁻¹, and nine tenths below 247, in a spectrum that reaches 3672 and whose widest gap runs from 1677 to 3582. Half is carried by free paths of over 7.1 nm, in modes that hold 0.82% of the heat capacity. Half is carried by phonons that are faster than 2.7 km/s, and half by those that live longer than 2.6 ps. These medians follow whichever modes still carry the heat, so more scattering can raise them.", "By frequency, in steps of 50 cm⁻¹ from zero, the shares of the heat are 41, 31, 7, 6, 5, 4 and 3%, with 3% above 350. By branch, counted from the lowest at each wavevector, the first 6 carry 20, 28, 18, 5, 3 and 2%, and the other 45 together 24%.", "These are the 8 modes with the largest shares of the heat on this mesh of 405 wavevectors, each with its number of equivalent wavevectors, its frequency, speed and lifetime, and their joint share: branch 3 at q = (1/9, 0, 0), ×2, 38 cm⁻¹, 5.7 km/s, 7.8 ps, 3.4%; branch 3 at q = (0, 1/9, 0), ×2, 38 cm⁻¹, 5.7 km/s, 7.5 ps, 3.3%; branch 2 at q = (1/9, 0, 0), ×2, 30 cm⁻¹, 4.4 km/s, 12 ps, 3.0%; branch 2 at q = (0, 1/9, 0), ×2, 29 cm⁻¹, 4.3 km/s, 12 ps, 2.9%; branch 2 at q = (1/9, 0, 1/5), ×2, 37 cm⁻¹, 4.0 km/s, 7.4 ps, 2.0%; branch 1 at q = (0, 1/9, 0), ×2, 21 cm⁻¹, 2.9 km/s, 18 ps, 2.0%; branch 1 at q = (1/9, 0, 0), ×2, 21 cm⁻¹, 2.9 km/s, 16 ps, 1.8%; branch 2 at q = (0, 1/9, 1/5), ×2, 36 cm⁻¹, 3.6 km/s, 8.1 ps, 1.7%. The modes nearest Γ also stand for the longer waves that the mesh misses, so their shares, and those of the lowest frequencies, depend on the mesh. The four-phonon rates are sampled at random, so the lifetime and share of a mode that is scattered mostly that way can be far off.", "It would be the same with one isotope of each element, and the same by relaxation times, which treat every collision as resisting the flow. Tunnelling between modes gives 41% of it, or 0.93 W/(m K), which is left out of the shares of the heat above. Our own correction for the longest sound waves, which phono3py's mesh samples poorly, gives 9% of the conductivity. In grains of 100 nm, whose walls scatter every phonon, it is 2.08 W/(m K), or 92% as much. That includes 0.93 W/(m K) of tunnelling, which was calculated again with the walls' scattering added to the modes' widths. Of the heat in those grains, tunnelling aside, half is carried below 65 cm⁻¹ and nine tenths below 263, and the lowest three branches carry 61%. With tunnelling, the conductivity within such a grain is 2.28 W/(m K) along a, 2.30 along b and 1.83 along c. Tunnelling isn't calculated again for the mean value with one isotope of each element, but is held at 0.93 W/(m K). No value is given without four-phonon scattering, since it came out over three times as high or unphysical, as can happen where a mode has almost no three-phonon decay on the mesh.", "By the fitted force constants, the lowest optical mode at Γ is 70 cm⁻¹, with 91% of its kinetic energy on F (40% on F3 and 26% on F1); and the lowest mode of the waves that double the cell, at q = (0, 0, 1/2), is 41 cm⁻¹, moving the atoms mostly along a, with 50% of its kinetic energy on F (17% on F2 and 16% on F3) and 47% on Fe (24% on Fe2 and 22% on Fe1). A mode can be low because its atoms are heavy, so these shares needn't show which atom is held most loosely.", "At 300 K its phonons are strongly damped. Heat then also shifts their frequencies, which is left out, and can change the value by a third or more. The widths and the four-phonon share may be too high, and the conductivity too low, since the crystal has stiff bonds, with phonons up to 3672 cm⁻¹, and where such bonds swing, as in a molecular ion, this method can overstate four-phonon scattering. Hydrogen's zero-point motion is large, and its effect on the force constants is left out. In our test, r²SCAN gave LiH 1.5 times its measured conductivity, and NaH 3 times a pressed pellet's.", "A separate calculation of its harmonic spectrum, by frozen waves, found no imaginary mode at its own wavevectors.", "The remaining notes are on the crystal's structure and ground state.", "The crystal's relaxation began in space group C2/m with 17 atoms in the primitive cell, and didn't keep that symmetry.", "The magnetic order is undecided, since the lowest states are too close to rank with confidence."]}, "run_times": {"this_property": ["Drawing of randomly displaced supercells: 3 s on 4 vCPUs (AMD EPYC).", "r²SCAN+U single point, 143 runs (spin-polarised): from 24 s (85 atoms, 6 k-points) to 4.4 min (68 atoms, 18 k-points) on 16 vCPUs (AMD EPYC), summing to 2.1 h.", "r²SCAN+U single point, with its SCF unconverged (85 atoms, 9 k-points, spin-polarised): 8.3 min on 16 vCPUs (AMD EPYC).", "r²SCAN+U single point, 3 runs (spin-polarised): from 16 min (68 atoms, 12 k-points) to 26 min (68 atoms, 18 k-points) on 16 vCPUs (AMD EPYC), summing to 63 min.", "PBEsol+U single point, 4 runs (17 atoms, spin-polarised): from 9 s (36 k-points, light settings) to 17 s (54 k-points) on 4 vCPUs (AMD EPYC), summing to 55 s.", "PBEsol+U single point, 2 runs (17 atoms, spin-polarised): 22 s (245 k-points) and 25 s (288 k-points) on 16 vCPUs (AMD EPYC).", "PBEsol+U search for the lowest filling of the orbitals, 2 runs (17 atoms, 18 k-points, spin-polarised, light settings): 13 to 20 s each on 4 vCPUs (AMD EPYC).", "PBEsol+U relaxation (17 atoms, 120 k-points, spin-polarised, 7 steps): 26 s on 16 vCPUs (AMD EPYC).", "PBEsol+U single point with band energies, 2 runs (17 atoms, 245 k-points, spin-polarised): 20 s (bands at 89 k-points) and 22 s (bands at 368 k-points) on 16 vCPUs (AMD EPYC).", "PBEsol+U DFPT permittivity and Born charges with their ground state (17 atoms, 245 k-points, further k-points of its own for the field's response, spin-polarised): 6.2 min on 16 vCPUs (AMD EPYC).", "phono3py and FourPhonon, phonon Boltzmann transport with three-phonon scattering and randomly sampled four-phonon processes, after a fit of force constants to given forces (17 atoms, 405 three-phonon q-points): 9.6 min on 16 vCPUs (Intel Xeon).", "Together these used 58 vCPU-hours."]}}